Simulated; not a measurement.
{"formula": "W2MoSe2S4", "space_group": "P-6m2", "property": "point defect", "of": {"defect": "S on Se's site"}, "method": {"name": "DD-RSH-CAM supercell at one k-point, with the atoms held where r²SCAN+rVV10 left them after a search in PBEsol, and corrected for its size", "program": "VASP 6.6.1, with our DFT code for the band gap and the permittivities, and pydefect 0.10.1 for the correction"}, "notes": ["Charges from +2 to −2 were calculated, in a supercell of 81 atoms whose images lie 9.6 Å apart. There, at one mean-value k-point, away from Γ, VASP relaxed 15 defect structures with PBEsol, and then, with r²SCAN+rVV10, the best at each charge that the defect held. A relaxation stops, often at its first step in the second functional, once it is predicted to gain under 4 meV more in the first or 8 meV in the second, and that gain is counted. One that runs out of steps may have up to 50 meV left. The size correction (after Kumagai and Oba) uses a static permittivity of 5.1 to 14.0 by axis.", "An electron that might trap itself beside it wasn't sought. Only the nearest neighbours are listed, so longer bonds may be left out.", "The remaining notes are on the crystal's structure and ground state.", "The gap in r²SCAN+rVV10 is typically 20 to 30% too narrow, by our tests."], "values": {"host_band_gap_eV": 1.56, "stable_charges": [0], "transition_levels": []}, "structure": {"cell": {"a": 3.21, "c": 19.655}, "sites": [["W", "2g", 0, 0, 0.327], ["Mo", "1c", "1/3", "2/3", 0], ["Se", "2g", 0, 0, 0.086], ["S", "2h", "1/3", "2/3", 0.2481], ["S", "2h", "1/3", "2/3", 0.4058]], "relaxed_in": "r²SCAN+rVV10", "starting_structure": "a calculated one from the Alexandria database"}, "ground_state": {"method": "r²SCAN+rVV10", "program": "our DFT code", "energy_above_hull_meV_per_atom": 20, "magnetic_order": "none"}, "notes_on_the_results": {"notes": ["VASP then ran DD-RSH-CAM on one of the defect's structures and on the perfect cell, with the atoms held. Those are the states that were stable in r²SCAN or might become so, and the hybrid hasn't tested any other charge. The valence-band top is the perfect cell's highest level, moved by r²SCAN's step from its k-point to the true top, and the gap of 1.6 eV is DD-RSH-CAM's by our DFT code. These values leave out spin–orbit coupling, which narrows the ground state's gap by 0.05 eV. DD-RSH-CAM's share of exact exchange falls from 100% at short range to 9% at long range, which is the inverse of the crystal's electronic permittivity, and is half way between at 0.4 Å. Where a band edge is made of d levels whose shell isn't full, DD-RSH-CAM's gap can be far too wide: by 1 to 3 eV in the monoxides from MnO to NiO (Liu et al., 2020, J. Phys.: Condens. Matter 32, 015502). In our tests it is 0.7 eV too wide in TiO₂, whose shell is empty, and in LiCoO₂, whose cobalt has no moment, it is 6.5 eV where HSE06 gives 4.2.", "The defect is neutral at every Fermi level, with no level found in the gap. No positive state was found to be stable in the gap. No negative state was found to be stable in the gap.", "Counting from the valence-band top, the study from r²SCAN+rVV10's energies, in HSE06's gap of 1.5 eV, has no level in the gap.", "At a charge of 0, it has 3 Mo at 2.38 Å, where Se had 3 Mo at 2.51 Å."], "on_the_method": {"known_error": "This sort of defect wasn't checked systematically, but donors' levels deeper than 0.1 eV were 0.4 eV from measured ones on average, and anion vacancies' 0.2 eV."}}, "run_times": {"this_property": ["Our DFT code, r²SCAN DFPT permittivity and Born charges with their ground state (9 atoms, 200 k-points, further k-points of its own for the field's response): 25 s on 16 vCPUs (AMD EPYC).", "Our DFT code, RPA@r²SCAN dielectric matrix at one q-point with its ground state (9 atoms, 9 k-points, 732 empty bands, 150 eV screening cutoff): 23 s on 16 vCPUs (Intel Xeon).", "Our DFT code, DD-RSH-CAM single point (9 atoms, 162 k-points): 38 s on 16 vCPUs (AMD EPYC).", "Our DFT code, DD-RSH-CAM's screened stand-in single point with band energies (9 atoms, 162 k-points, bands at 1 k-point): 2.7 min on 16 vCPUs (Intel Xeon).", "Our DFT code, r²SCAN single point, 2 runs (9 atoms): 16 s (98 k-points) and 18 s (288 k-points) on 4 vCPUs (AMD EPYC).", "Our DFT code, r²SCAN single point with band energies, 3 runs (9 atoms, 98 k-points): from 13 s (bands at 28 k-points) to 22 s (bands at 67 k-points) on 4 vCPUs (AMD EPYC), summing to 48 s.", "Our DFT code, HSE06 single point with band energies (9 atoms, 162 k-points, bands at 1 k-point): 62 s on 16 vCPUs (Intel Xeon).", "Our DFT code, r²SCAN single point with band energies (9 atoms, 162 k-points, bands at 4 k-points): 8 s on 4 vCPUs (Intel Xeon).", "Our DFT code, r²SCAN DFPT Γ-point phonons, permittivity and Born charges with their ground state (9 atoms, 200 k-points, further k-points of its own for the field's response): 52 s on 16 vCPUs (Intel Xeon).", "pydefect, finite-size charge corrections, 12 runs: 2 to 4 s each on 4 vCPUs, summing to 33 s.", "Its runs, timed or not, include those on the perfect crystal, and the semilocal search for the defect's structures."]}}